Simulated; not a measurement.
{"formula": "Cs2Ni(NO3)4", "space_group": "P-1", "property": "magnetic ground state among collinear orders", "method": {"name": "r²SCAN+U (U = 2.4 eV on Ni)", "program": "dft", "known_error": "On oxides and halides with a U in our tests, it told rightly whether a magnet has a net moment or is an antiferromagnet in 158 of 184, missed measured ordered moments by 0.3 μB on average, and gave an order to 10 of 11 that really have none. Its competing phases and elements may have used one too. Put on one zero, their energies agreed within 0.13 meV per atom in nine of ten, but about one magnetic run in fifty ended in another state."}, "notes": ["The moments are spins alone, and a site's is that within a sphere whose radius is about 0.4 of its atom's shortest bond.", "A label such as O3 counts that element's sites, in the structure's order.", "This is the lowest state found from 17 collinear starts.", "In our tests on oxides of divalent Mn or Ni, the gap in r²SCAN with a U was mostly too narrow, by up to 1.8 eV."], "caution": "Some of these results are doubtful; see the notes after them.", "structure": {"cell": {"a": 6.262, "b": 7.762, "c": 13.317, "alpha": 88.46, "beta": 78.64, "gamma": 72.3}, "sites": [["Cs", "2i", 0.159, 0.2208, 0.0966], ["Cs", "2i", 0.3502, 0.2973, 0.4208], ["Ni", "2i", 0.4392, 0.7645, 0.2356], ["N", "2i", 0.0053, 0.8731, 0.3766], ["N", "2i", 0.242, 0.4661, 0.7052], ["N", "2i", 0.3068, 0.6525, 0.0935], ["N", "2i", 0.3157, 0.9609, 0.8102], ["O", "2i", 0.0708, 0.7129, 0.4007], ["O", "2i", 0.0946, 0.5854, 0.6749], ["O", "2i", 0.129, 0.9302, 0.3024], ["O", "2i", 0.1755, 0.0188, 0.5785], ["O", "2i", 0.1809, 0.0669, 0.878], ["O", "2i", 0.2295, 0.4242, 0.7982], ["O", "2i", 0.2452, 0.5998, 0.0221], ["O", "2i", 0.3088, 0.8061, 0.7962], ["O", "2i", 0.3052, 0.5753, 0.1784], ["O", "2i", 0.3803, 0.7904, 0.0871], ["O", "2i", 0.4256, 0.3752, 0.6442], ["O", "2i", 0.476, 0.0086, 0.7505]], "relaxed_in": "r²SCAN+U (U = 2.4 eV on Ni)", "starting_structure": "a calculated one from the Materials Project"}, "values": {"magnetic_order": "ferromagnetic", "kind_of_order_is_decided_in_this_method": false, "net_moment_μB_per_formula_unit": 2.0, "magnetisation_T": 0.077, "site_moments_μB": {"Ni": 1.68, "O3": 0.03, "O6": 0.03, "O9": 0.03, "O10": 0.03, "O11": 0.03, "O12": 0.03}}, "ground_state": {"method": "r²SCAN+U", "program": "dft", "energy_above_hull_meV_per_atom": 0}, "notes_on_the_results": {"notes": ["The lowest orders that were compared lie within 1 meV per magnetic atom of each other, so in this method the crystal would order only below about 10 K, if at all, unless other pairs of spins couple more strongly.", "The magnetic order is undecided, since the lowest states are too close to rank with confidence. One of them has opposed spins and no net moment, and the values are for another."]}}